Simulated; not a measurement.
{"material": "amorphous SiO₂/largely crystalline HfO₂ with an oxide layer of 75% Nd and 25% Sm", "family": "dipole layers between amorphous silica and largely crystalline hafnia", "design": {"dopant": "Sm", "codopant": "Nd", "share": 75}, "added_cations_1e14_per_cm2": {"Nd": 5.44, "Sm": 1.81}, "method": "Learned potentials made this structure. NEP89 quenched the two films, and PET-MAD relaxed them, and then, with every mass set to 25 u, melted the middle of the stack at 5000 K, held it at 3200 K for 4.5 ps, cooled it to 1400 K in 9 ps and then to 100 K, and relaxed it. r²SCAN in our DFT code at 500 eV (PAW, Γ point, dipole correction) then relaxed it for up to 12 steps, towards 0.12 eV/Å. Atoms tagged 0 stayed where the potentials put them, and those tagged 2 moved as one body. The undoped stacks' and crystalline oxides' values were calculated beforehand in our DFT code, with the same PAW files. A threshold shift is the vacuum step of a blank, which is the same stack with a layer of HfO₂, less this stack's. The learned potential is poor for open 4f shells, so it melted La in place of Nd, and only the DFT relaxation tells the two apart. There Nd is trivalent, with its 4f electrons held in the core, so their levels are left out of the gap. The learned potential is poor for open 4f shells, so it melted Y in place of Sm, and only the DFT relaxation tells the two apart. There Sm is trivalent, with its 4f electrons held in the core, so their levels are left out of the gap.", "check_against_measurements": "This method missed its check: for six elements, differences between mean shifts were 0.32 V off, where 0.25 was allowed and predicting no change gives 0.44. That supports a large change's direction, and not its size. The other quantities are unchecked. No measured shift was compared for Nd. No measured shift was compared for Sm.", "limits": "There is no silicon channel, gate metal or fixed charge, and the layer was put at the interface by hand. The potentials have no explicit long-range electrostatics. PET-MAD's energies favour large dipoles more than r²SCAN's do, so it probably exaggerates differences between layers. The slab's free faces can set its gap. The melt's height is fixed by an assumed volume for each oxide, which the added thickness mostly repeats.", "note": "This is one small glass. Its step scatters from glass to glass by 0.6 to 1.2 V, depending on the layer, so only the mean of many is a prediction. A state's shares are as our DFT code divides it among the atoms, and another division would give other shares.", "caution": "Some of these results are doubtful; see the notes after them.", "zero_of_the_shifts": "The blank only adds HfO₂ to HfO₂, which should shift nothing, yet its vacuum step lies 0.26 ± 0.05 V from that of the stack with no layer, for an unknown cause. So the zero of these shifts is unsure by about that much, and those from the blank were mostly more negative than the measured ones.", "threshold_shift_of_all_cells_V": {"mean": -0.48, "standard_error": 0.07, "cells": 128, "mean_from_the_stack_with_no_layer": -0.215}, "r2SCAN": {"vacuum_step_hafnia_less_silica_eV": -0.469, "slab_gap_eV": 2.763, "highest_filled_state_shares": {"O": 0.93, "Si": 0.01, "Hf": 0.0, "Sm": 0.0, "Nd": 0.06}, "lowest_empty_state_shares": {"O": 0.51, "Si": 0.47, "Hf": 0.0, "Sm": 0.0, "Nd": 0.01}, "threshold_shift_V": -0.633, "largest_force_left_eV_per_angstrom": 0.105, "dopants": {"Nd": {"effective_coordination_number": 5.32, "oxygen_bond_angstrom": 2.386, "share_of_its_oxygens_on_Si": 0.57, "share_of_its_oxygens_on_Hf": 0.48}, "Sm": {"effective_coordination_number": 5.18, "oxygen_bond_angstrom": 2.298, "share_of_its_oxygens_on_Si": 0.45, "share_of_its_oxygens_on_Hf": 0.55}}, "Si_O_Si_bridges": 40, "oxygens_on_one_Si": 15, "O_O_bonds": 0}, "structure_from_the_learned_potentials": {"cell_angstrom": [10.5, 10.5, 29.0], "elements": "O Si O Si O O Si Si O Si O Si O O O O Si O O O O Si Si O O O Si O O O O O Si O O O O Si O O O O Si O O Si Si Si O O O Si O O Si O O O O O O Si Si O O O O O Si Si Si Si O O O O O Hf O Hf O Hf O O O O Hf O O O Hf O O O Hf Hf O O O O O Hf O O O Hf O O O O O Hf Hf Hf Hf Hf Hf O O Hf O O O O Hf Hf O Hf O O Hf O Hf O O O O Hf Hf Hf O O O O Sm O O Nd O O O O Nd Nd O Nd Nd O O O O Nd O Sm", "tags": "11000111100000111010100001100110101010001001010000001100100111111111110012121112111122121221121111122122122212211212212221221212222211112212121111111111111111111111", "positions_angstrom": [[5.214, 1.454, 14.261], [5.824, 4.547, 11.968], [5.775, 4.204, 5.479], [0.482, 7.724, 6.122], [7.397, 4.171, 7.488], [2.686, 3.692, 9.89], [6.877, 1.03, 10.538], [5.983, 0.388, 13.283], [0.815, 6.17, 14.721], [7.151, 4.893, 6.042], [1.87, 5.605, 8.357], [2.647, 4.184, 8.368], [4.549, 8.046, 6.38], [10.038, 4.964, 7.353], [6.853, 2.348, 9.57], [5.753, 5.839, 10.92], [5.845, 6.989, 9.841], [0.224, 9.252, 5.578], [7.269, 7.8, 9.846], [6.677, 8.81, 7.493], [4.688, 3.475, 11.531], [1.114, 0.074, 6.03], [10.056, 5.0, 5.722], [2.691, 8.866, 8.283], [0.391, 0.531, 7.398], [9.669, 2.914, 11.924], [3.07, 3.368, 11.426], [0.072, 7.45, 7.697], [1.223, 1.496, 5.249], [10.341, 5.959, 9.899], [0.37, 0.546, 11.913], [8.544, 4.627, 5.218], [3.284, 8.928, 9.757], [0.797, 4.043, 5.242], [2.688, 1.79, 11.672], [3.434, 2.932, 5.533], [6.711, 10.278, 9.533], [5.918, 7.465, 7.011], [4.088, 4.281, 7.632], [10.306, 6.548, 5.24], [4.79, 7.36, 15.231], [8.363, 1.619, 7.583], [0.286, 5.98, 8.378], [7.968, 3.063, 14.24], [2.669, 10.062, 6.083], [0.469, 4.777, 15.5], [9.507, 0.617, 8.206], [7.537, 9.067, 8.838], [5.611, 6.534, 8.303], [2.092, 7.518, 6.07], [8.942, 9.605, 8.31], [4.738, 3.371, 6.436], [7.228, 3.764, 11.779], [10.011, 1.368, 9.578], [7.131, 2.637, 7.973], [1.788, 3.089, 7.495], [8.91, 5.187, 13.184], [5.706, 2.26, 7.206], [6.842, 6.506, 6.074], [7.361, 7.909, 14.782], [5.776, 0.805, 11.713], [9.749, 1.471, 11.171], [5.881, 8.52, 14.977], [4.55, 8.079, 10.143], [2.436, 4.327, 12.535], [2.381, 10.245, 13.411], [5.286, 9.412, 13.659], [2.518, 9.834, 10.755], [2.0, 0.381, 12.03], [8.479, 3.669, 12.834], [1.808, 2.898, 5.858], [3.081, 8.616, 6.718], [0.482, 0.435, 18.131], [2.14, 9.104, 23.778], [2.112, 2.833, 19.894], [5.64, 9.102, 23.774], [5.656, 8.094, 19.84], [0.368, 7.038, 19.694], [9.062, 5.585, 20.067], [3.891, 2.704, 23.34], [3.844, 3.151, 18.11], [3.898, 1.703, 19.607], [7.381, 0.422, 18.095], [3.81, 5.69, 18.046], [3.893, 4.174, 21.95], [7.392, 4.172, 21.958], [5.617, 4.277, 18.249], [2.149, 6.661, 23.723], [2.143, 8.084, 19.839], [0.39, 4.176, 21.962], [7.39, 2.7, 23.345], [2.134, 9.33, 16.304], [3.903, 0.352, 18.075], [9.14, 6.66, 23.73], [3.913, 6.947, 19.659], [0.402, 1.745, 19.672], [2.708, 1.819, 15.601], [7.379, 5.627, 18.012], [2.233, 5.556, 20.133], [2.144, 3.852, 23.77], [7.394, 1.447, 21.759], [5.646, 9.535, 18.368], [3.898, 6.702, 21.764], [0.383, 1.45, 21.764], [3.894, 8.318, 18.052], [5.643, 5.291, 22.246], [0.388, 9.422, 21.965], [7.393, 6.7, 21.768], [5.595, 4.155, 16.191], [3.889, 9.422, 21.958], [9.138, 3.851, 23.778], [9.166, 4.403, 18.35], [2.151, 4.322, 18.461], [3.892, 7.953, 23.351], [2.139, 9.565, 18.389], [0.39, 7.955, 23.358], [9.14, 5.292, 22.254], [2.164, 0.316, 20.092], [5.642, 1.408, 23.71], [7.39, 7.952, 23.354], [3.889, 1.447, 21.759], [9.154, 0.309, 20.054], [7.392, 9.419, 21.96], [5.642, 6.658, 23.724], [9.145, 9.562, 18.424], [0.389, 2.704, 23.348], [5.642, 0.3, 20.051], [5.641, 0.036, 22.241], [0.392, 6.703, 21.773], [9.138, 9.103, 23.782], [2.139, 0.039, 22.247], [5.638, 3.85, 23.771], [7.38, 6.96, 19.596], [7.491, 0.198, 13.8], [9.166, 2.873, 19.819], [0.442, 5.611, 18.329], [2.138, 1.412, 23.715], [9.139, 0.039, 22.248], [7.419, 1.759, 19.624], [2.143, 5.292, 22.248], [5.688, 2.826, 19.749], [9.136, 1.409, 23.721], [0.399, 3.056, 17.949], [5.627, 5.555, 20.011], [3.616, 10.483, 15.217], [7.449, 8.419, 18.061], [9.111, 8.129, 19.912], [7.317, 5.446, 15.194], [0.322, 8.402, 18.086], [10.315, 8.007, 12.604], [7.485, 3.085, 17.919], [5.708, 9.677, 16.164], [2.725, 7.052, 16.156], [9.359, 9.151, 14.051], [5.607, 4.977, 13.492], [7.348, 1.5, 15.861], [3.794, 3.596, 14.733], [8.283, 0.808, 11.318], [9.504, 4.865, 16.297], [0.439, 3.352, 14.757], [1.957, 4.677, 16.357], [0.372, 5.925, 12.18], [9.371, 0.307, 15.924], [0.624, 1.672, 16.147]]}, "structure_after_r2SCAN": {"cell_angstrom": [10.5, 10.5, 29.0], "elements": "O Si O Si O O Si Si O Si O Si O O O O Si O O O O Si Si O O O Si O O O O O Si O O O O Si O O O O Si O O Si Si Si O O O Si O O Si O O O O O O Si Si O O O O O Si Si Si Si O O O O O Hf O Hf O Hf O O O O Hf O O O Hf O O O Hf Hf O O O O O Hf O O O Hf O O O O O Hf Hf Hf Hf Hf Hf O O Hf O O O O Hf Hf O Hf O O Hf O Hf O O O O Hf Hf Hf O O O O Sm O O Nd O O O O Nd Nd O Nd Nd O O O O Nd O Sm", "tags": "11000111100000111010100001100110101010001001010000001100100111111111110012121112111122121221121111122122122212211212212221221212222211112212121111111111111111111111", "positions_angstrom": [[5.371, 1.516, 14.191], [5.851, 4.563, 11.963], [5.775, 4.204, 5.479], [0.482, 7.724, 6.122], [7.397, 4.171, 7.488], [2.742, 3.685, 9.872], [6.89, 1.052, 10.478], [6.066, 0.437, 13.176], [0.854, 6.262, 14.559], [7.151, 4.893, 6.042], [1.87, 5.605, 8.357], [2.647, 4.184, 8.368], [4.549, 8.046, 6.38], [10.038, 4.964, 7.353], [6.849, 2.39, 9.554], [5.763, 5.816, 10.882], [5.836, 6.995, 9.84], [0.224, 9.252, 5.578], [7.254, 7.819, 9.857], [6.677, 8.81, 7.493], [4.664, 3.503, 11.634], [1.114, 0.074, 6.03], [10.056, 5.0, 5.722], [2.691, 8.866, 8.283], [0.391, 0.531, 7.398], [9.674, 2.922, 11.851], [3.046, 3.445, 11.436], [0.072, 7.45, 7.697], [1.223, 1.496, 5.249], [10.327, 5.937, 9.885], [0.367, 0.563, 11.87], [8.544, 4.627, 5.218], [3.298, 8.967, 9.75], [0.797, 4.043, 5.242], [2.637, 1.887, 11.718], [3.434, 2.932, 5.533], [6.697, 10.304, 9.474], [5.918, 7.465, 7.011], [4.088, 4.281, 7.632], [10.306, 6.548, 5.24], [4.608, 7.539, 15.007], [8.363, 1.619, 7.583], [0.286, 5.98, 8.378], [8.084, 3.068, 14.211], [2.669, 10.062, 6.083], [0.561, 4.821, 15.27], [9.507, 0.617, 8.206], [7.537, 9.067, 8.838], [5.611, 6.534, 8.303], [2.092, 7.518, 6.07], [8.942, 9.605, 8.31], [4.738, 3.371, 6.436], [7.227, 3.731, 11.774], [10.047, 1.399, 9.536], [7.131, 2.637, 7.973], [1.788, 3.089, 7.495], [8.914, 5.213, 13.091], [5.706, 2.26, 7.206], [6.842, 6.506, 6.074], [7.292, 7.769, 14.553], [5.786, 0.881, 11.638], [9.76, 1.478, 11.12], [5.866, 8.509, 14.758], [4.536, 8.075, 10.136], [2.418, 4.497, 12.454], [2.364, 10.274, 13.363], [5.365, 9.461, 13.454], [2.577, 9.936, 10.717], [1.995, 0.436, 12.0], [8.524, 3.676, 12.78], [1.808, 2.898, 5.858], [3.081, 8.616, 6.718], [0.596, 0.484, 17.893], [2.245, 9.146, 23.507], [2.206, 2.867, 19.625], [5.745, 9.144, 23.503], [5.755, 8.117, 19.588], [0.422, 7.088, 19.434], [9.169, 5.633, 19.788], [3.996, 2.747, 23.069], [3.957, 3.188, 17.876], [3.998, 1.725, 19.342], [7.389, 0.467, 17.871], [3.885, 5.735, 17.753], [3.998, 4.216, 21.678], [7.497, 4.215, 21.687], [5.721, 4.3, 18.04], [2.254, 6.703, 23.451], [2.22, 8.104, 19.603], [0.495, 4.219, 21.69], [7.495, 2.742, 23.073], [2.084, 9.358, 16.125], [3.998, 0.391, 17.773], [9.245, 6.702, 23.458], [3.999, 6.974, 19.391], [0.494, 1.795, 19.415], [2.78, 1.903, 15.427], [7.472, 5.653, 17.722], [2.368, 5.569, 19.869], [2.249, 3.895, 23.499], [7.499, 1.49, 21.487], [5.74, 9.55, 18.141], [4.004, 6.744, 21.492], [0.488, 1.493, 21.492], [3.959, 8.368, 17.814], [5.748, 5.333, 21.975], [0.493, 9.465, 21.693], [7.498, 6.743, 21.496], [5.716, 4.085, 16.004], [3.994, 9.464, 21.686], [9.243, 3.894, 23.507], [9.284, 4.431, 18.102], [2.257, 4.35, 18.206], [3.997, 7.995, 23.079], [2.205, 9.59, 18.186], [0.495, 7.998, 23.086], [9.245, 5.334, 21.982], [2.286, 0.362, 19.838], [5.747, 1.45, 23.439], [7.496, 7.995, 23.083], [3.994, 1.489, 21.487], [9.242, 0.365, 19.746], [7.498, 9.462, 21.688], [5.747, 6.7, 23.452], [9.23, 9.644, 18.054], [0.494, 2.746, 23.077], [5.702, 0.33, 19.803], [5.746, 0.078, 21.97], [0.497, 6.745, 21.501], [9.243, 9.146, 23.511], [2.244, 0.082, 21.976], [5.743, 3.892, 23.499], [7.493, 7.015, 19.317], [7.584, 0.215, 13.665], [9.278, 2.938, 19.592], [0.575, 5.663, 18.063], [2.244, 1.454, 23.443], [9.244, 0.082, 21.976], [7.543, 1.8, 19.383], [2.248, 5.335, 21.977], [5.807, 2.854, 19.499], [9.242, 1.451, 23.45], [0.481, 3.094, 17.674], [5.718, 5.589, 19.741], [3.705, 10.481, 15.169], [7.532, 8.447, 17.783], [9.183, 8.176, 19.625], [7.431, 5.378, 15.111], [0.406, 8.434, 17.85], [10.315, 8.087, 12.462], [7.635, 3.095, 17.654], [5.884, 9.679, 15.944], [2.662, 7.102, 16.009], [9.205, 9.053, 13.989], [5.685, 5.06, 13.465], [7.325, 1.476, 15.726], [3.922, 3.649, 14.619], [8.302, 0.798, 11.221], [9.609, 4.932, 16.077], [0.476, 3.432, 14.481], [2.072, 4.707, 16.069], [0.345, 6.002, 12.136], [9.319, 0.048, 15.938], [0.656, 1.634, 15.822]]}, "notes_on_the_results": {"known_limit": "Where our DFT code holds a lanthanide's 4f shell in the core, it uses pslibrary's PAW files with an added f projector. That projector was set by agreement with VASP, so a repeat in VASP isn't wholly independent. "}, "run_times": ["melt and quench of 2 cells with the learned potential PET-MAD, 64 runs (164 atoms): 2,916 to 4,838 s each on 4 vCPUs (AMD EPYC, Intel Xeon).", "r²SCAN relaxation in our DFT code, 128 runs (164 atoms): 154 to 1,115 s each on 16 vCPUs (AMD EPYC, Intel Xeon).", "HSE06 single point in our DFT code, 4 runs (164 atoms): 474 to 1,267 s each on 16 vCPUs (AMD EPYC, Intel Xeon)."]}